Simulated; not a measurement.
{"formula": "NiRhCu6", "space_group": "P4/mmm", "property": "relaxed structure and formation energy", "method": {"name": "r²SCAN", "program": "dft", "known_error": "On alloys and other crystals with few anions or none in our tests, it missed measured formation enthalpies by 0.05 eV per atom and volumes by 1.5% on average. Its competing phases and elements may have used any of our builds. Put on one zero, their energies agreed within 0.13 meV per atom in nine of ten, but about one magnetic run in fifty ended in another state."}, "notes": ["A learned potential took the relaxation's first steps, and DFT finished it. No distortion of lower symmetry was looked for, except any that an order of spins or orbitals brings, so the crystal may be unstable against one.", "The hull is built from a list of measured and predicted phases of these elements, in the same method. Most of those were relaxed by a learned potential and then loosely by DFT, which in a few left the potential's cell as it was.", "In our tests the cohesive energies of 22 transition metals missed by 0.4 eV per atom on average, and a compound carries its elements' errors in proportion.", "The states at the Fermi level are averaged over about 0.1 eV.", "A label such as Cu1 counts that element's sites, in the structure's order.", "The formation energy is relative to ferromagnetic fcc Ni, fcc Rh and fcc Cu.", "Our list of phases has no other structure of this formula, so none was compared."], "structure": {"cell": {"a": 3.603, "c": 7.173}, "sites": [["Ni", "1a", 0, 0, 0], ["Rh", "1b", 0, 0, 0.5], ["Cu", "1c", 0.5, 0.5, 0], ["Cu", "1d", 0.5, 0.5, 0.5], ["Cu", "4i", 0, 0.5, 0.241]], "relaxed_in": "r²SCAN", "before_relaxation": {"source": "a calculated one from the Alexandria database", "space_group": "P4/mmm", "cell": {"a": 3.652, "c": 7.272}, "sites": [["Ni", "1a", 0, 0, 0], ["Rh", "1b", 0, 0, 0.5], ["Cu", "1c", 0.5, 0.5, 0], ["Cu", "1d", 0.5, 0.5, 0.5], ["Cu", "4i", 0, 0.5, 0.2416]]}}, "values": {"formation_energy_eV_per_atom": 0.042, "energy_above_hull_meV_per_atom": 43, "cohesive_energy_eV_per_atom": 4.14, "band_gap_eV": 0.0, "states_at_fermi_level_per_eV_per_atom": 0.69, "unenhanced_sommerfeld_coefficient_mJ_per_K2_per_mol_of_atoms": 1.63, "density_g_per_cm3": 9.68, "volume_Å3_per_atom": 11.64, "magnetic_order": "none", "dimensions_of_bonding": 3, "is_polar": false, "nearest_neighbours_Å": {"Cu–Cu": 2.5, "Ni–Cu": 2.5, "Rh–Cu": 2.55}, "neighbours": {"Ni": "12 Cu (8 at 2.50 and 4 at 2.55 Å) [cuboctahedron]", "Rh": "12 Cu (4 at 2.55 and 8 at 2.59 Å) [cuboctahedron]", "Cu1": "8 Cu at 2.50 Å and 4 Ni at 2.55 Å [cuboctahedron]", "Cu2": "4 Rh at 2.55 Å and 8 Cu at 2.59 Å [cuboctahedron]", "Cu3": "2 Ni at 2.50 Å, 8 Cu (2 at 2.50, 4 at 2.55 and 2 at 2.59 Å) and 2 Rh at 2.59 Å [cuboctahedron]"}, "shortest_distances_of_other_pairs_Å": {"Ni–Rh": 3.59, "Ni–Ni": 3.6, "Rh–Rh": 3.6}, "lowest_mixture_of_other_formulas": [{"formula": "Cu", "share_of_atoms": 0.75}, {"formula": "Ni4Rh", "space_group": "I4/m", "share_of_atoms": 0.156, "formation_energy_eV_per_atom": -0.002, "structure_is_from": "Alexandria"}, {"formula": "Rh", "share_of_atoms": 0.094}], "energy_above_that_mixture_meV_per_atom": 43}, "notes_on_the_results": {"notes": ["No lower state came from starting with parallel or opposed spins."]}, "run_times": {"relaxation_and_ground_state": ["The learned potential PET-OMat, first guess at the structure, which DFT may not use (8 atoms): 8 s on 4 vCPUs (AMD EPYC).", "r²SCAN single point, 12 runs: from 6 s (8 atoms, 384 k-points, light settings) to 48 s (16 atoms, 196 k-points, spin-polarised, light settings) on 4 vCPUs, summing to 3.8 min.", "r²SCAN single point (16 atoms, 250 k-points, spin-polarised, light settings): 23 s on 16 vCPUs (Intel Xeon).", "r²SCAN relaxation (8 atoms, 384 k-points, 5 steps): 11 s on 4 vCPUs (Intel Xeon).", "r²SCAN single point with band energies (8 atoms, 486 k-points, bands at 234 k-points): 31 s on 4 vCPUs (Intel Xeon).", "Together these used 24 vCPU-minutes."]}}